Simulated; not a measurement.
{"formula": "K2CaCdP2", "space_group": "Ibam", "property": "refractive index and optical absorption", "method": {"name": "r²SCAN+rVV10 by independent particles, moved to HSE06's gap, without excitons, local fields, phonons or spin–orbit coupling", "program": "dft", "known_error": "In our tests on 54 crystals with direct gaps over 1.2 eV, it missed the refractive index measured below the gap by 3% on average, while Abbe numbers were about a quarter too high, and absorption near the edge was often only half the measured."}, "notes": ["The onsets share the error of HSE06's gap. In our tests on 150 semiconductors to which it gave 1 to 4 eV, HSE06 missed the measured gap by 0.3 eV on average, and was up to about 1 eV too narrow in ionic ones.", "The remaining notes are on the crystal's structure and ground state.", "The gap in r²SCAN+rVV10 is typically 20 to 30% too narrow, by our tests."], "caution": "Some of these results are doubtful; see the notes after them.", "structure": {"cell": {"a": 6.646, "b": 14.976, "c": 6.719}, "sites": [["K", "8j", 0.2195, 0.3176, 0], ["Ca", "4a", 0, 0, 0.25], ["Cd", "4b", 0.5, 0, 0.25], ["P", "8j", 0.2371, 0.5977, 0]], "relaxed_in": "r²SCAN+rVV10", "starting_structure": "a calculated one from the Alexandria database"}, "values": {"refractive_index_at_long_wavelengths": 2.54, "electronic_permittivity": 6.44, "refractive_index_at_589_nm": 3.0, "refractive_index_at_589_nm_by_polarisation": {"along a": 2.98, "along b": 2.83, "along c": 3.18}, "birefringence_at_long_wavelengths": 0.162, "birefringence_at_589_nm": 0.347, "abbe_number": null, "onset_of_direct_absorption_at_1_per_μm_eV": 2.14, "onset_above_band_gap_eV": 0.32, "onset_of_direct_absorption_at_10_per_μm_eV": 2.75, "direct_absorption_at_589_nm_per_μm": 0.64, "efficiency_of_an_ideal_solar_cell_0.5_μm_thick_by_direct_absorption_percent": 16.5}, "ground_state": {"method": "r²SCAN+rVV10", "program": "dft", "energy_above_hull_meV_per_atom": 0, "magnetic_order": "none"}, "notes_on_the_results": {"notes": ["Every transition is moved up by 0.28 eV, which makes the least direct gap 2.07 eV, as in HSE06. The band gap in HSE06 is 1.82 eV, and without phonons nothing is absorbed between the two.", "The transition across r²SCAN+rVV10's least direct gap, at Γ, is allowed: its Kane energy 2|p|²/m is 2.32 eV, as a mean over polarisations (0.00 along a, 0.00 along b and 7.0 along c). Another strong transition lies only 0.09 eV higher, and isn't counted.", "Some polarisation reaches 1 per μm at 2.08 eV, and at 2.27 eV all of them do, a spread of 0.18 eV. By axis, it is first reached at 2.18 eV along a, 2.27 eV along b and 2.08 eV along c.", "Up to 9 eV, the mean ε₂, smoothed by 0.1 eV, has peaks of 11 at 4.0 eV and 9.8 at 4.8 eV.", "Light of 589 nm lies above the direct gap, so the index there is the real part of a complex one, which we haven't tested and which can change fast with the wavelength. The mean index rises by 0.3783 from 656 to 486 nm, for an Abbe number of 5.3, which doesn't count, since the crystal absorbs at or near those wavelengths.", "Sunlight (AM1.5G) offers 19.2 mA/cm² above the band gap of 1.82 eV, of which a film 500 nm thick on a mirror, with no reflection at its front, absorbs 11.9 by direct transitions. With only the radiative loss of a perfect absorber with that gap, a film's efficiency would be 16.5%."]}, "run_times": {"this_property": ["HSE06 single point with band energies (12 atoms, 32 k-points, bands at 4 k-points): 23 s on 16 vCPUs (Intel Xeon).", "r²SCAN+rVV10 single point with independent-particle optics (12 atoms, 72 k-points, 36-point k-mesh for the optics, 128 bands, k·p interpolation between the k-points): 70 s on 4 vCPUs (Intel Xeon).", "r²SCAN+rVV10 single point with independent-particle optics (12 atoms, 72 k-points, 1 k-point for the optics, 33 empty bands): 54 s on 4 vCPUs (Intel Xeon).", "Together these used 14 vCPU-minutes."]}}